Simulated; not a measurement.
{"formula": "CsTlZrF6", "space_group": "P312", "property": "band gap", "method": {"name": "HSE06, without phonons or spin–orbit coupling, but for the values that name the coupling", "program": "dft", "known_error": "In our tests on ten halides of Tl or Pb, HSE06 without spin–orbit coupling missed the measured gap by 0.3 eV on average, either way."}, "notes": ["The change that spin–orbit coupling makes to the gap is from HSE06 made self-consistent with it.", "In our tests on five halides of Tl or Pb, HSE06's gap with the coupling was 0.4 to 1.0 eV narrower than the measured one."], "structure": {"cell": {"a": 6.649, "c": 5.585}, "sites": [["Cs", "1a", 0, 0, 0], ["Tl", "1d", "1/3", "2/3", 0.5], ["Zr", "1f", "2/3", "1/3", 0.5], ["F", "6l", 0.4162, 0.0797, 0.7022]], "relaxed_in": "r²SCAN", "starting_structure": "a calculated one from the Alexandria database"}, "values": {"band_gap_eV": 6.26, "gap_type": "indirect", "valence_top_at": "H", "conduction_bottom_at": "A", "least_direct_gap_eV": 6.42, "least_direct_gap_at": "A", "band_gap_with_spin_orbit_eV": 6.05, "least_direct_gap_with_spin_orbit_eV": 6.19}, "ground_state": {"method": "r²SCAN", "program": "dft", "energy_above_hull_meV_per_atom": 51, "band_gap_eV": 5.55, "band_gap_with_spin_orbit_eV": 5.3, "magnetic_order": "none"}, "run_times": {"this_property": ["HSE06 single point with band energies, 2 runs (9 atoms, bands at 3 k-points): 9 s (3×3×3 k-mesh) and 11 s (36 k-points) on 16 vCPUs (AMD EPYC).", "HSE06+SOC single point with band energies (9 atoms, 3×3×3 k-mesh, bands at 3 k-points): 2.4 min on 16 vCPUs (Intel Xeon).", "Together these used 43 vCPU-minutes."]}}